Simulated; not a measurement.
{"formula": "AgCuSn2Se4", "space_group": "Fmm2", "property": "electric field gradients and quadrupole couplings", "method": {"name": "r²SCAN+rVV10", "program": "dft", "known_error": "In our tests on 74 crystals, 83 quadrupole couplings of various elements lay typically 10% from the measured ones, and within 25% four times in five, though small ones can be far off."}, "notes": ["The gradients are for atoms at rest. Vzz is the tensor's principal value of largest size. A coupling is the size of eQVzz/h, for the isotope's tabulated quadrupole moment Q (Stone, IAEA, INDC(NDS)-0833, 2021). A site's number counts its element's sites in the structure's order.", "Spin–orbit coupling is left out, which can move the gradients at and beside Sn. In our tests it moved some heavy elements' by next to nothing, and Bi's in Bi₂Se₃ by over half."], "caution": "Some of these results are doubtful; see the notes after them.", "structure": {"cell": {"a": 8.249, "b": 10.029, "c": 9.761}, "sites": [["Ag", "4a", 0, 0, 0], ["Cu", "4a", 0, 0, 0.505], ["Sn", "8b", 0.25, 0.25, 0.2424], ["Se", "8c", 0, 0.231, 0.4175], ["Se", "8d", 0.2346, 0, 0.6508]], "relaxed_in": "r²SCAN+rVV10", "starting_structure": "a calculated one from the Alexandria database"}, "values": {"sites": {"Ag": {"Vzz_1e21_V_per_m2": -5.41, "asymmetry": 0.51}, "Cu": {"Vzz_1e21_V_per_m2": -2.23, "asymmetry": 0.79, "Vzz_axis": "along a", "isotope": "63Cu", "quadrupole_coupling_size_MHz": 11.9, "highest_NQR_line_MHz": 6.54}, "Sn": {"Vzz_1e21_V_per_m2": -3.58, "asymmetry": 0.89}, "Se1": {"Vzz_1e21_V_per_m2": -14.5, "asymmetry": 0.58}, "Se2": {"Vzz_1e21_V_per_m2": 32.3, "asymmetry": 0.2}}}, "ground_state": {"method": "r²SCAN+rVV10", "program": "dft", "energy_above_hull_meV_per_atom": 103, "magnetic_order": "none"}, "notes_on_the_results": {"notes": ["By Löwdin's projections, Cu's d orbitals hold 9.80 electrons, and dxy + dx²−y² − (dxz + dyz)/2 − dz² is −0.01, with z along the axis of Vzz. These counts move charge from anions to cations, so they compare only between sites with like neighbours, and to about 0.03 electron. A positive imbalance makes Vzz more positive, but uneven p orbitals, which aren't counted, often outweigh it.", "At Ag, Sn, Se1 and Se2, a coarser mesh of k-points may change the gradient by up to a quarter, or by 0.04 × 10²¹ V/m² where it is small.", "Where the asymmetry is near 1, Vzz's sign and axis say little."]}, "run_times": {"this_property": ["r²SCAN+rVV10 single point with electric field gradients, 2 runs (8 atoms): 22 s (10×10×10 k-mesh) and 49 s (13×13×13 k-mesh) on 16 vCPUs (AMD EPYC).", "r²SCAN+rVV10 single point (8 atoms, 432 k-points): 42 s on 4 vCPUs (AMD EPYC).", "Together these used 22 vCPU-minutes."]}}